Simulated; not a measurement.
{"formula": "Mg3Sb", "space_group": "Pm-3m", "property": "optical response and colour of a metal", "method": {"name": "r²SCAN", "program": "dft", "known_error": "In our tests on 21 metals, its reflectance near 633 nm missed the measured one by 4 percentage points in the median, but by 19 to 28 in copper, TiN and AuAl₂, and in an earlier test by 38 in VN."}, "notes": ["The spectrum is that of independent particles, without local fields or spin–orbit coupling. The free electrons' damping isn't calculated, but taken as 0.1 eV. The transitions between bands are smeared by 0.1 eV, and their lifetimes, which would smooth peaks and dips, are left out.", "A reflectance is a flat surface's at normal incidence, and the colour is that of its mirror reflection in daylight. They and ε are means over polarisations. The film is free-standing and has that mean ε, and the sunlight is AM1.5G. The sphere is far smaller than the wavelength, and a value for a range is a mean over photon energy. The dip is the lowest clear local minimum from 390 to 750 nm, and its place is only rough.", "The lowest plasmon is taken as the first energy at which ε₁ rises through zero with an ε₂ under 2, or under 5 if that zero is sharp. The strongest peak of energy loss can lie far higher. Over 8 eV ε₁ often grazes zero, so the plasmon can be many eV wide, and another zero could have counted. Its energy hasn't been tested against measurement."], "caution": "The crystal's structure or ground state is in some doubt; see the notes after the results.", "values": {"unscreened_plasma_energy_of_free_electrons_eV": 6.63, "lowest_plasmon_eV": 13.05, "interband_onset_eV": null, "reflectance_percent": {"450 nm": 62, "550 nm": 48, "633 nm": 71, "650 nm": 73}, "permittivity_at_633_nm": {"ε1": -12, "ε2": 12}, "dip_in_reflectance": {"wavelength_nm": 560, "reflectance_percent": 44}, "interband_ε2": {"0.5 eV": 19, "0.75 eV": 22, "1 eV": 51, "1.25 eV": 37, "1.5 eV": 32, "2 eV": 10, "3 eV": 18, "5 eV": 3.4}, "plasmonic_quality_−ε1/ε2_at_633_nm": 1.0, "colour_CIELAB": {"L*": 78, "a*": 11, "b*": -8, "C*": 13}, "sunlight_absorbed_by_an_opaque_piece_percent": 31, "daylight_through_a_10_nm_film_percent": 29, "absorption_of_a_small_sphere_in_water_um2_per_um3": {"400 to 700 nm": 14, "700 to 1350 nm": 3.2}, "mean_interband_ε2_from_800_to_2500_nm": 34}, "structure": {"cell": {"a": 4.472}, "sites": [["Mg", "3c", 0, 0.5, 0.5], ["Sb", "1a", 0, 0, 0]], "relaxed_in": "r²SCAN", "starting_structure": "a calculated one from the Alexandria database"}, "ground_state": {"method": "r²SCAN", "program": "dft", "energy_above_hull_meV_per_atom": 135, "magnetic_order": "none"}, "notes_on_the_results": {"notes": ["The mean ε₁ first rises through zero at 2.17 eV, but with an ε₂ of 11 that is too damped to count as a plasmon. The lowest zero that is sharp, or has little loss, is the plasmon at 13.05 eV.", "Up to 8 eV, the mean ε₂ of the transitions between bands has local peaks of 51 at 1.0 eV and 23 at 2.5 eV. It is already over 1 at 0.3 eV, the lowest energy that is looked at, so no onset is given. A clear window, in which it stays under 1 just above the plasmon, is looked for only where the plasmon lies under 5 eV.", "Between 0.5 and 5 eV, a small sphere of it in water absorbs with its most prominent peak at 2.12 eV, where its cross-section for each volume is 23 μm² per μm³ and ε is −3.5 + 9.9i. By 5 eV that cross-section has risen further, to 85. The sphere's plasmon needs ε₁ near −3.5 and a small ε₂.", "The remaining notes are on the crystal's structure and ground state.", "Learned potentials relaxed some other structures of this formula and put them higher, and DFT didn't calculate them, so one may still be lower."]}, "run_times": {"this_property": ["r²SCAN single point with independent-particle optics (4 atoms, 686 k-points, 51 bands, k·p interpolation between the k-points): 31 s on 4 vCPUs (Intel Xeon)."]}}